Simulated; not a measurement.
{"molecule": "Zn(SH)", "what": "The cross section and rate for the ionisation of (sulfanyl)zinc by electrons, with its polarisability, in the gas", "formula": "HSZn", "ligands": {"SH": "sulfanyl"}, "about": "Each species is calculated as one molecule in vacuum, in its lowest form found. Molecules are chosen to fill series, and some have never been made.", "series": ["The ions of M(SH), in the gas", "The ions of ZnX, in the gas"], "method": {"structure": "The lowest form found of the neutral, a doublet, from starts that the learned potential OrbMol-v2 proposed. It was relaxed in ωB97X-D3(BJ), in PySCF.", "cross_section": "The binary-encounter-Bethe (BEB) model of Kim and Rudd (Phys. Rev. A 50, 3954), a formula with no fitted constant, on the binding and kinetic energies of Hartree–Fock orbitals from PySCF 2.15.1. Those are in def2-TZVP. The level with the largest share (98%) of the orbital that ωB97X-D3(BJ)'s ion lacks is moved to ωB97M-V's vertical ionisation energy, as is any that lies above that, and the others keep Hartree–Fock's energies, which are often too deep. The rates depend strongly on those levels, so they're rougher than the peak. It's the total over all the ions that a collision gives, but leaves out excitation followed by autoionisation. Orbitals of like energies are listed together. Atoms beyond Ne have that basis uncontracted, and SBKJC core potentials, after Huo and Kim (Chem. Phys. Lett. 319, 576). Ionisation from those cores is left out.", "on_G₀W₀'s_levels": "The same sum, on ωB97X-D3(BJ)'s orbitals in that basis, with their binding energies from PySCF's G₀W₀ (density-fitted, by analytic continuation), and with no level moved. Each estimates a band of the photoelectron spectrum, without spin–orbit coupling, though beyond about 20 eV a real band often breaks up into satellites. Levels that DFT puts deeper than 40 eV only keep DFT's energies, and are marked so. A level's make-up is Löwdin's, in the free atoms' orbitals. Each spin has levels of its own, which only roughly stand for the ion's multiplets.", "dipole_and_polarisability": "ωB97M-V without its VV10 term, in PySCF, with all electrons in x2c-TZVPPall and diffuse functions. The polarisability is the electronic part alone, from the dipole in small static fields."}, "checks_against_measurements": ["On 13 measured peak cross sections of main-group molecules (etchants, CO2 and halides of Si, Ga, Ge and Sn), BEB on Hartree–Fock's levels is off by a mean of 1.54 Å² (20.6%), and it misses the limits that were set beforehand (20% in values, 50% in their differences, and 85% of those with the right sign). Its mean signed error is -9.8%, and its largest is 3.71 Å². Its differences between related molecules are 38% off, and 10 of the 11 that are clearly not zero have the right sign. On those 13, BEB on G₀W₀'s levels is off by 22.7%, and misses the limits too. On 7 more (alcohols, oxides of nitrogen and C2H2), which are too few to judge, the two are off by 12.5% and 20.6%, or 16.1% and 19.5% with a rough value for SiMe4.", "The rates, and the cross sections away from the peak, aren't checked.", "On 240 measured photoelectron bands up to 20 eV, of 50 small closed-shell molecules with no metal (matched in order), G₀W₀ is off by a mean of 0.24 eV (1.6%) and at most 1.0 eV, which passes the limit of 3% that was set beforehand. On 58 measured first bands of closed shells, many with heavy atoms, G₀W₀ is off by a mean of 0.15 eV (1.3%) and at most 0.5 eV, which passes the limit of 3% that was set beforehand. Radicals' aren't checked.", "On 16 measured polarisabilities (of hydrides, halides, three metallocenes and OsO4), ωB97M-V is off by a mean of 0.31 Å³ (3.6%), which passes the limit of 6% that was set beforehand, as do its trends. It had no case like this one, so this counts as unchecked."], "vertical_ionisation_energy_eV": {"ωB97M-V": 8.17, "PBE0-D3(BJ)": 8.25, "r²SCAN-D4": 8.41, "B2GP-PLYP-D3(BJ)": 8.18, "CCSD(T)": 8.17}, "Hartree–Fock_orbitals_[binding_eV,kinetic_eV,electrons]": [[8.2, 15.9, 1, "moved to the ionisation energy"], [9.7, 19.0, 2], [10.9, 20.1, 1], [12.0, 19.7, 1], [14.1, 21.7, 2], [22.2, 297.6, 10], [25.4, 27.0, 2], [106.9, 151.1, 6], [159.1, 79.2, 2]], "BEB_cross_section_Å²": {"10 eV": 0.34, "12 eV": 1.09, "15 eV": 2.36, "20 eV": 4.09, "30 eV": 6.06, "50 eV": 7.35, "70 eV": 7.41, "100 eV": 6.98, "200 eV": 5.49, "500 eV": 3.36, "1000 eV": 2.12}, "its_peak": {"eV": 61, "Å²": 7.45}, "BEB_rate_coefficient_for_Maxwellian_electrons_m³_per_s": {"kT = 2 eV": {"value": 5.3e-16, "with_the_methods'_highest_and_lowest_ionisation_energies": [4.9e-16, 5.3e-16]}, "kT = 3 eV": {"value": 3.3e-15, "with_the_methods'_highest_and_lowest_ionisation_energies": [3.1e-15, 3.3e-15]}, "kT = 5 eV": {"value": 1.6e-14, "with_the_methods'_highest_and_lowest_ionisation_energies": [1.6e-14, 1.6e-14]}, "kT = 10 eV": {"value": 6.7e-14, "with_the_methods'_highest_and_lowest_ionisation_energies": [6.5e-14, 6.7e-14]}}, "on_G₀W₀'s_levels": {"G₀W₀_levels_[binding_eV,kinetic_eV,electrons,make-up]": [[8.2, 19.6, 1, "55% Zn 4s, 33% S 3p"], [9.5, 21.2, 2, "98% S 3p"], [10.9, 22.2, 1, "69% S 3p, 24% Zn 4s"], [11.7, 23.3, 1, "62% S 3p, 29% Zn 4s"], [13.6, 30.5, 2, "56% S 3p, 24% H 1s"], [17.5, 298.7, 10, "98% Zn 3d"], [21.9, 15.6, 2, "74% S 3s"], [90.9, 150.4, 6, "100% Zn 3p", "DFT's"], [138.1, 78.8, 2, "100% Zn 3s", "DFT's"]], "BEB_cross_section_Å²": {"10 eV": 0.353, "12 eV": 1.09, "15 eV": 2.35, "20 eV": 4.11, "30 eV": 6.33, "50 eV": 7.8, "70 eV": 7.93, "100 eV": 7.55, "200 eV": 6.05, "500 eV": 3.78, "1000 eV": 2.4}, "its_peak": {"eV": 64, "Å²": 7.95}, "BEB_rate_coefficient_for_Maxwellian_electrons_m³_per_s": {"kT = 2 eV": 5.3e-16, "kT = 3 eV": 3.3e-15, "kT = 5 eV": 1.7e-14, "kT = 10 eV": 6.9e-14}, "agreement": "Its first level, at 8.17 eV, is within 1% of ωB97M-V's vertical ionisation energy. Its peak is 7% above that on Hartree–Fock's levels, and its rate at kT = 3 eV is within 1% of theirs."}, "in_ωB97M-V": {"dipole_moment_D": 1.85, "mean_polarisability_Å³": 8.93}, "atoms_in_ωB97X-D3(BJ)_Å": "Zn 0.000 0.000 0.000; S -0.334 0.168 2.202; H -0.473 -1.159 2.333", "run_times": ["ωB97X-D3(BJ) relaxations of a neutral species, with its vibrations, and its single points in four functionals and with spin–orbit coupling, and its ions at that structure, its Hartree–Fock orbitals and its dipole in small fields, in PySCF (3 atoms): 95 s on 4 vCPUs (AMD EPYC).", "ωB97X-D3(BJ) single points of a neutral and its cation, with the neutral's Hartree–Fock orbitals and G0W0 levels, in PySCF (3 atoms): 38 s on 4 vCPUs (AMD EPYC)."]}